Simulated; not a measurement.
{"formula": "YMg6Ti", "space_group": "P4/mmm", "property": "electric field gradients and quadrupole couplings", "method": {"name": "r²SCAN", "program": "dft", "known_error": "In our tests on 74 crystals, none a known magnet or with a U, 83 quadrupole couplings lay typically 10% from the measured ones, but small ones can be far off, and in four salts with nearly degenerate d orbitals Fe's Mössbauer splittings were mostly 1.6 to 3 times too large."}, "notes": ["The gradients are for atoms at rest. Vzz is the tensor's principal value of largest size. A coupling is the size of eQVzz/h, for the isotope's tabulated quadrupole moment Q (Stone, IAEA, INDC(NDS)-0833, 2021). A site's number counts its element's sites in the structure's order.", "The gradients are those of the magnetic state, whose order, uneven filling of the orbitals or slight distortion can give a site a gradient or an asymmetry that the structure's symmetry forbids. Where it makes a site's atoms differ, the largest is given. An NQR line leaves out the hyperfine field of that order, which would split it.", "The remaining notes are on the crystal's structure and ground state.", "r²SCAN can give a metal moments that are too large, or that the real one lacks, and can choose the wrong order."], "caution": "Some of these results are doubtful; see the notes after them.", "values": {"sites": {"Y": {"Vzz_1e21_V_per_m2": -2.63, "asymmetry": 0.0}, "Mg1": {"Vzz_1e21_V_per_m2": 1.06, "asymmetry": 0.31, "isotope": "25Mg", "quadrupole_coupling_size_MHz": 5.08, "highest_NQR_line_MHz": 1.49}, "Mg2": {"Vzz_1e21_V_per_m2": 0.91, "asymmetry": 0.29, "isotope": "25Mg", "quadrupole_coupling_size_MHz": 4.37, "highest_NQR_line_MHz": 1.29}, "Ti": {"Vzz_1e21_V_per_m2": -0.69, "asymmetry": 0.0, "Vzz_axis": "along c", "isotope": "49Ti", "quadrupole_coupling_size_MHz": 4.15, "highest_NQR_line_MHz": 0.889}}}, "structure": {"cell": {"a": 6.486, "c": 4.365}, "sites": [["Y", "1a", 0, 0, 0], ["Mg", "2f", 0, 0.5, 0], ["Mg", "4k", 0.2613, 0.2613, 0.5], ["Ti", "1c", 0.5, 0.5, 0]], "relaxed_in": "r²SCAN", "starting_structure": "a calculated one from the Alexandria database"}, "ground_state": {"method": "r²SCAN", "program": "dft", "energy_above_hull_meV_per_atom": 52, "magnetic_order": "antiferromagnetic"}, "notes_on_the_results": {"notes": ["At Y, Mg1 and Mg2, a coarser mesh of k-points may change the gradient by up to a quarter, or by 0.04 × 10²¹ V/m² where it is small."]}, "run_times": {"this_property": ["r²SCAN single point with electric field gradients, 2 runs (16 atoms, spin-polarised): 31 s (490 k-points) and 38 s (256 k-points) on 16 vCPUs (AMD EPYC)."]}}